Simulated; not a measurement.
{"formula": "GaCrRhO6", "space_group": "P4_2nm", "property": "relaxed structure and formation energy", "method": {"name": "r²SCAN", "program": "dft", "known_error": "On oxides and halides in our tests, it missed measured formation enthalpies by 0.07 eV per atom and volumes by 1% on average. Its competing phases and elements may have used any of our builds. Put on one zero, their energies agreed within 0.13 meV per atom in nine of ten, but about one magnetic run in fifty ended in another state."}, "notes": ["A learned potential took the relaxation's first steps, and DFT finished it. No distortion of lower symmetry was looked for, except any that an order of spins or orbitals brings, so the crystal may be unstable against one.", "The hull is built from a list of measured and predicted phases of these elements, in the same method. Most of those were relaxed by a learned potential and then loosely by DFT, which in a few left the potential's cell as it was.", "In our tests the cohesive energies of 22 transition metals missed by 0.4 eV per atom on average, and a compound carries its elements' errors in proportion.", "The states at the Fermi level are averaged over about 0.1 eV.", "A label such as O1 counts that element's sites, in the structure's order.", "Our list of phases has no other structure of this formula, so none was compared.", "Without a U, r²SCAN can turn an insulating oxide or halide with moments into a metal.", "The calculation leaves out spin–orbit coupling, which is strong on Rh, and can change or remove the moments, and with them the order and any gap.", "r²SCAN can give a metal moments that are too large, or that the real one lacks, and can choose the wrong order."], "values": {"formation_energy_eV_per_atom": -1.556, "energy_above_hull_meV_per_atom": 86, "cohesive_energy_eV_per_atom": 4.76, "band_gap_eV": 0.0, "states_at_fermi_level_per_eV_per_atom": 0.28, "unenhanced_sommerfeld_coefficient_mJ_per_K2_per_mol_of_atoms": 0.65, "density_g_per_cm3": 5.96, "volume_Å3_per_atom": 9.93, "magnetic_order": "ferrimagnetic", "kind_of_order_is_decided_in_this_method": true, "net_moment_μB_per_formula_unit": 0.0, "dimensions_of_bonding": 3, "is_polar": true, "nearest_neighbours_Å": {"Cr–O": 1.88, "Rh–O": 1.94, "Ga–O": 1.96}, "neighbours": {"Ga": "6 O at 1.96 Å [GaO₆ octahedron, angles 77 to 101°]", "Cr": "6 O (4 at 1.88 and 2 at 1.89 Å) [CrO₆ octahedron, angles 80 to 100°]", "Rh": "6 O (2 at 1.94 and 4 at 1.96 Å) [RhO₆ octahedron, angles 76 to 102°]", "O1": "1 Cr at 1.88 Å, 1 Ga at 1.96 Å and 1 Rh at 1.96 Å", "O2": "1 Cr at 1.88 Å, 1 Rh at 1.94 Å and 1 Ga at 1.96 Å", "O3": "1 Cr at 1.89 Å, 1 Ga at 1.96 Å and 1 Rh at 1.96 Å"}, "shortest_distances_of_other_pairs_Å": {"Ga–Cr": 2.97, "Ga–Rh": 2.98, "Cr–Rh": 3.0}, "lowest_mixture_of_other_formulas": [{"formula": "Cr5O12", "space_group": "Pbcn", "share_of_atoms": 0.378, "formation_energy_eV_per_atom": -1.969, "structure_is_from": "the Materials Project"}, {"formula": "RhO2", "space_group": "P4_2/mnm", "share_of_atoms": 0.333, "formation_energy_eV_per_atom": -0.956, "structure_is_from": "the Materials Project"}, {"formula": "Ga2O3", "space_group": "C2/m", "share_of_atoms": 0.278, "formation_energy_eV_per_atom": -2.087, "structure_is_from": "the Materials Project"}, {"formula": "O2", "space_group": "C2/m", "share_of_atoms": 0.011, "formation_energy_eV_per_atom": -0.028, "structure_is_from": "the Materials Project"}], "energy_above_that_mixture_meV_per_atom": 86}, "structure": {"cell": {"a": 4.471, "c": 8.942}, "sites": [["Ga", "2a", 0, 0, 0], ["Cr", "2a", 0, 0, 0.3318], ["Rh", "2a", 0, 0, 0.6671], ["O", "4c", 0.1906, 0.1906, 0.4937], ["O", "4c", 0.1931, 0.1931, 0.1714], ["O", "4c", 0.2019, 0.2019, 0.834]], "relaxed_in": "r²SCAN", "before_relaxation": {"source": "a calculated one from the Alexandria database", "space_group": "P4_2nm", "cell": {"a": 4.543, "c": 9.129}, "sites": [["Ga", "2a", 0, 0, 0], ["Cr", "2a", 0, 0, 0.3323], ["Rh", "2a", 0, 0, 0.6664], ["O", "4c", 0.1924, 0.1924, 0.4963], ["O", "4c", 0.1956, 0.1956, 0.1692], ["O", "4c", 0.1998, 0.1998, 0.8332]]}}, "notes_on_the_results": {"notes": ["Through its 6 O, Ga shares edges with 1 Cr and 1 Rh, and corners with 4 Cr and 4 Rh. Through its 6 O, Cr shares edges with 1 Ga and 1 Rh, and corners with 4 Ga and 4 Rh. Through its 6 O, Rh shares edges with 1 Ga and 1 Cr, and corners with 4 Ga and 4 Cr.", "The formation energy is relative to α-Ga, antiferromagnetic bcc Cr, fcc Rh and O₂ molecules.", "It has no gap, as the valence and conduction bands overlap, by at least 0.21 eV."]}, "run_times": {"relaxation_and_ground_state": ["The learned potential PET-OMat, first guess at the structure, which DFT may not use (18 atoms): 11 s on 4 vCPUs (AMD EPYC).", "r²SCAN single point, 3 runs (18 atoms, spin-polarised): from 2.8 min (75 k-points) to 4.3 min (128 k-points, light settings) on 4 vCPUs (AMD EPYC), summing to 11 min.", "r²SCAN relaxation, 3 runs: from 16 s (18 atoms, 216 k-points, 8 steps) to 31 s (36 atoms, 75 k-points, spin-polarised, 6 steps) on 16 vCPUs (AMD EPYC), summing to 69 s.", "r²SCAN single point, 11 runs (18 atoms): from 15 s (144 k-points, light settings) to 50 s (144 k-points, spin-polarised, light settings) on 4 vCPUs (AMD EPYC), summing to 5.7 min.", "r²SCAN single point, 10 runs (spin-polarised): from 13 s to 50 s (both of those: 36 atoms, 72 k-points, light settings) on 16 vCPUs (AMD EPYC), summing to 4.3 min.", "r²SCAN single point with band energies, 5 runs (18 atoms, 486 k-points, spin-polarised): from 24 s (bands at 15 k-points) to 72 s (bands at 371 k-points) on 16 vCPUs (AMD EPYC), summing to 3.2 min.", "Together these used 3.5 vCPU-hours."]}}